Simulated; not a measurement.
{"material": "amorphous Ge₅₅Si₄₅ oxide", "family": "optical oxide films and glasses", "design": {"base": "Si", "second": "Ge", "second_percent": 55, "third": null, "third_percent": 0, "fourth": null, "fourth_percent": 0}, "nominal_atomic_percent": {"Ge": 18.33, "O": 66.67, "Si": 15.0}, "method": "One cell of this glass, which learned potentials quenched from the melt and DFT then relaxed. One cell's values scatter about the glass's. Springs kept the hot anions from pairing. So fast a quench leaves more disorder than a real glass has, and the composition may really crystallise or unmix. VASP then calculated the cells in r²SCAN+rVV10 at one k-point, without spin. A cell counts as relaxed if no force is over 0.15 eV/Å. A learned potential proposes how the ions follow a strain or a field, and directions in which it slides are pinned. That can leave one cell's modulus a fifth too high. The moduli are Voigt's averages, an upper bound. Neighbours are counted within 1.32 times the cation's usual distance to its three nearest anions, and their means are over the cations. The mean bond length averages each kind of bond's median. The formation energy is from the elements' crystals and molecules, whose runs had their own cutoff and k-meshes, with no correction. The electrons' responses are plain r²SCAN's. The spectrum is of independent electrons on a finer mesh, with the empty bands raised by HSE06's shift. Tauc's line is fitted where α is 30,000 to 200,000 per cm, and no gap is given where it ends well below the cells' lowest transitions. The index is at 633 nm, from ε∞ in a finite field, with that spectrum's dispersion.", "check_against_measurements": {"summary": "Against measurements on dense films and bulk glasses of oxides and oxynitrides, this method's mean error, and its root-mean-square error in a change, were: density 1% low and 5% (45 cases); Young's modulus 18% low and 21% (29 cases); index 1% high and 3% (34 cases); dielectric constant κ 3% low and 37% (76 cases); Tauc gap 13% low and 23% (31 cases, and 1 with no value). Over amorphous materials of all sorts, they were 1% high and 2% for 50 bond lengths, and 1% high and 13% for 53 coordination numbers. No formation energy or thermal conductivity was compared.", "properties": {"density": {"bar": "met", "least_change_taken_as_resolved": "12%"}, "Young's modulus": {"bar": "missed, with an error in a change of 21% (23% among films), against a bar of 11% and 64% for predicting no change", "least_change_taken_as_resolved": "26%"}, "refractive index": {"bar": "missed, with an error in a change of 4.1% among films, against a bar of 3.5% and 19% for predicting no change", "least_change_taken_as_resolved": "7%"}, "dielectric constant κ": {"bar": "missed, with an error in a change of 37% (45% among films), against a bar of 15% and 90% for predicting no change", "least_change_taken_as_resolved": "57%"}, "Tauc gap": {"bar": "missed, with an error in a change of 23%, against a bar of 9% and 39% for predicting no change", "least_change_taken_as_resolved": "26%"}, "mean bond length": {"bar": "missed, with an error in a change of 2.7% among films, against a bar of 2% and 22% for predicting no change", "least_change_taken_as_resolved": "4%"}, "mean coordination number": {"bar": "missed, with an error in a change of 13% (15% among films), against a bar of 10% and 69% for predicting no change", "least_change_taken_as_resolved": "17%"}}}, "atoms_in_the_cell": {"Ge": 19, "O": 68, "Si": 15}, "density_g_per_cm3": 3.004, "youngs_modulus_gpa": 53.552, "mean_coordination": 4.029, "mean_bond_length_angstrom": 1.693, "formation_energy_ev_per_atom": -2.263, "static_dielectric_constant": 4.754, "refractive_index": 1.548, "tauc_gap_ev": 5.3, "bulk_modulus_gpa": 32.832, "shear_modulus_gpa": 21.802, "electronic_dielectric_constant": 2.358, "hse06_gap_between_levels_at_gamma_ev": 4.569, "failures": [], "structure_from_the_learned_potential": {"cubic_cell_side_angstrom": 11.756, "positions_angstrom": {"Ge": [[6.1, 9.3, 2.489], [2.621, 6.276, 3.679], [6.701, 2.892, 10.377], [11.653, 7.762, 9.595], [4.135, 5.53, 7.862], [9.968, 0.206, 7.855], [10.094, 3.991, 6.445], [6.426, 3.189, 2.67], [1.582, 1.129, 2.679], [4.634, 0.478, 1.645], [11.24, 10.307, 3.002], [5.736, 6.158, 5.536], [0.592, 3.605, 4.32], [4.947, 10.393, 5.159], [3.774, 3.369, 10.023], [7.746, 2.105, 7.683], [10.321, 10.379, 10.387], [9.374, 6.733, 7.645], [9.743, 2.928, 2.851]], "O": [[9.724, 4.823, 0.183], [8.125, 3.606, 2.708], [10.259, 10.358, 1.425], [0.838, 2.16, 10.595], [9.4, 6.588, 3.356], [3.541, 9.045, 8.223], [4.761, 11.017, 9.405], [1.573, 8.743, 6.487], [6.024, 9.325, 4.249], [5.331, 3.93, 10.581], [10.127, 0.079, 6.159], [7.809, 0.618, 4.808], [7.865, 6.874, 8.512], [10.161, 10.43, 8.637], [8.817, 9.877, 11.135], [7.758, 3.18, 11.697], [1.494, 7.605, 8.937], [11.106, 4.012, 3.145], [9.959, 2.363, 1.214], [6.356, 1.769, 6.693], [6.276, 1.199, 10.342], [9.79, 10.861, 3.866], [1.944, 7.775, 4.078], [6.029, 7.481, 6.618], [3.087, 6.687, 7.067], [3.405, 6.19, 2.105], [1.322, 2.363, 1.484], [10.029, 1.746, 4.083], [11.743, 3.729, 5.968], [0.55, 4.438, 0.163], [6.098, 2.73, 4.322], [1.877, 4.842, 4.227], [5.221, 0.299, 4.699], [1.311, 2.03, 4.179], [4.525, 6.346, 4.203], [9.171, 2.568, 6.775], [11.287, 6.368, 10.533], [9.06, 7.108, 5.96], [8.332, 0.626, 8.377], [11.572, 9.165, 10.616], [9.256, 7.93, 1.161], [3.3, 0.808, 2.693], [2.885, 3.501, 11.481], [10.857, 0.196, 10.896], [9.214, 4.629, 5.081], [5.668, 4.756, 2.273], [5.286, 6.357, 8.889], [5.744, 7.574, 2.087], [3.323, 9.888, 4.869], [0.51, 11.611, 2.275], [3.192, 4.362, 8.706], [5.845, 1.804, 1.726], [7.578, 9.814, 1.771], [10.551, 7.823, 8.244], [0.729, 10.164, 4.394], [11.349, 6.43, 1.497], [5.08, 4.864, 6.506], [5.327, 10.433, 6.854], [7.368, 3.349, 8.824], [4.978, 10.532, 1.96], [11.189, 1.301, 8.499], [10.016, 2.664, 10.393], [9.999, 5.099, 7.787], [7.1, 6.0, 4.492], [3.854, 1.725, 9.442], [11.158, 8.514, 3.027], [4.142, 0.437, 11.726], [6.115, 8.87, 8.811]], "Si": [[5.005, 6.204, 2.531], [2.396, 8.049, 7.684], [11.182, 1.561, 10.102], [6.389, 1.34, 5.126], [6.368, 7.391, 8.238], [1.369, 3.076, 0.067], [1.85, 9.192, 4.94], [4.925, 9.861, 8.311], [10.307, 7.398, 2.275], [8.726, 6.122, 4.713], [11.171, 5.555, 0.155], [4.758, 0.622, 10.24], [9.372, 3.261, 11.747], [9.422, 0.375, 4.739], [8.973, 9.522, 0.973]]}}, "structure_relaxed_by_dft": {"cubic_cell_side_angstrom": 11.688, "positions_angstrom": {"Ge": [[6.07, 9.244, 2.457], [2.604, 6.239, 3.63], [6.664, 2.893, 10.326], [11.584, 7.731, 9.531], [4.049, 5.48, 7.807], [9.956, 0.198, 7.806], [10.057, 3.928, 6.444], [6.397, 3.176, 2.644], [1.564, 1.127, 2.676], [4.609, 0.475, 1.643], [11.171, 10.269, 2.933], [5.676, 6.087, 5.502], [0.615, 3.574, 4.321], [4.948, 10.319, 5.124], [3.731, 3.364, 9.993], [7.709, 2.054, 7.665], [10.289, 10.329, 10.356], [9.305, 6.663, 7.622], [9.71, 2.954, 2.864]], "O": [[9.677, 4.803, 0.246], [8.088, 3.617, 2.707], [10.221, 10.261, 1.333], [0.86, 2.166, 10.575], [9.347, 6.475, 3.333], [3.531, 8.985, 8.095], [4.703, 10.95, 9.338], [1.51, 8.701, 6.418], [6.028, 9.245, 4.22], [5.3, 3.945, 10.503], [10.092, 0.018, 6.109], [7.778, 0.659, 4.784], [7.792, 6.776, 8.487], [10.204, 10.363, 8.595], [8.749, 9.794, 11.015], [7.705, 3.165, 11.665], [1.493, 7.566, 8.877], [11.071, 4.044, 3.151], [9.917, 2.339, 1.236], [6.307, 1.752, 6.677], [6.241, 1.196, 10.27], [9.722, 10.869, 3.757], [1.903, 7.734, 4.01], [5.973, 7.418, 6.583], [3.024, 6.632, 6.967], [3.373, 6.164, 2.042], [1.27, 2.432, 1.558], [10.018, 1.793, 4.116], [0.032, 3.731, 5.977], [0.591, 4.473, 0.137], [6.048, 2.745, 4.304], [1.922, 4.783, 4.204], [5.201, 0.294, 4.643], [1.292, 1.975, 4.207], [4.489, 6.316, 4.148], [9.156, 2.485, 6.766], [11.16, 6.34, 10.45], [8.982, 7.02, 5.933], [8.311, 0.575, 8.358], [11.536, 9.109, 10.592], [9.138, 7.866, 1.174], [3.288, 0.859, 2.685], [2.92, 3.455, 11.504], [10.794, 0.227, 10.851], [9.145, 4.533, 5.079], [5.633, 4.724, 2.209], [5.192, 6.311, 8.844], [5.728, 7.53, 2.033], [3.329, 9.788, 4.849], [0.518, 11.55, 2.173], [3.091, 4.35, 8.695], [5.852, 1.767, 1.709], [7.517, 9.82, 1.719], [10.477, 7.786, 8.181], [0.754, 10.157, 4.298], [11.307, 6.455, 1.481], [5.004, 4.789, 6.465], [5.365, 10.38, 6.809], [7.353, 3.337, 8.779], [4.9, 10.454, 1.982], [11.162, 1.324, 8.447], [9.964, 2.68, 10.34], [9.943, 5.036, 7.788], [7.038, 5.905, 4.457], [3.819, 1.73, 9.38], [11.006, 8.485, 3.068], [4.106, 0.429, 11.658], [6.079, 8.805, 8.787]], "Si": [[4.971, 6.169, 2.466], [2.36, 8.004, 7.593], [11.139, 1.585, 10.05], [6.344, 1.353, 5.099], [6.304, 7.322, 8.208], [1.377, 3.09, 0.117], [1.828, 9.147, 4.878], [4.91, 9.8, 8.249], [10.214, 7.35, 2.279], [8.662, 6.026, 4.689], [11.112, 5.554, 0.159], [4.718, 0.619, 10.172], [9.321, 3.245, 0.021], [9.386, 0.404, 4.709], [8.894, 9.456, 0.925]]}}, "run_times": ["melt and quench on the learned potential PET-MAD-S 1.6 (with VASP's single points, to correct its pressure), 6 runs (99 to 102 atoms): 5,600 to 10,255 s each on 4 vCPUs (AMD EPYC).", "r²SCAN+rVV10 relaxation in VASP, 6 runs (99 to 102 atoms): 1,015 to 1,703 s each on 16 vCPUs (AMD EPYC).", "r²SCAN response to a field in VASP, 4 runs (99 to 102 atoms): 1,238 to 4,645 s each on 16 vCPUs (AMD EPYC, Intel Xeon).", "r²SCAN+rVV10 force constants in VASP, 4 runs (99 to 102 atoms): 1,133 to 1,757 s each on 16 vCPUs (AMD EPYC, Intel Xeon).", "r²SCAN+rVV10 elastic constants in VASP, 6 runs (99 to 102 atoms): 2,015 to 5,073 s each on 16 vCPUs (AMD EPYC, Intel Xeon).", "HSE06 levels in VASP, 4 runs (99 to 102 atoms): 249 to 326 s each on 16 vCPUs (AMD EPYC).", "r²SCAN optical spectrum in VASP, 4 runs (99 to 102 atoms): 553 to 929 s each on 16 vCPUs (AMD EPYC, Intel Xeon).", "r²SCAN response to a field in VASP (again, by damped steps, as the Born charges had missed their sum rule) (99 atoms): 3,111 s on 16 vCPUs (AMD EPYC)."]}